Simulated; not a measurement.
{"material": "amorphous Nd₂Ti₂O₇ on monolayer WSe₂", "family": "amorphous insulators on monolayer channels", "design": {"channel": "WSe2", "host": "Ti", "guest": "Nd", "share": 0.5, "nitrogen": 0}, "what": "one periodic stack of amorphous Nd₂Ti₂O₇ and monolayer WSe₂, with two interfaces", "formula": "Nd22Ti22W12H8O81Se24", "method": "A stack is periodic, with one perfect trigonal prismatic sheet of 12 formula units between the two faces of a film of the insulator. The film was melted and quenched alone by the learned potential PET-MAD, with every mass set to 25 u, and four hydrogens on each face, which extra anions balance (two H₂O in an oxide). Restraints kept it within 21 Å, the anions apart, and each hydrogen on an anion near its face. That potential, with D3's dispersion, laid the sheet on the film and set the stack's height. Then r²SCAN+rVV10 relaxed its atoms for up to about eight steps at Γ, and r²SCAN at one other k-point lined up the sheet and the film's middle by the potentials at their atoms. The insulator's edges are medians over 6 cells of the glass alone, which PET-MAD quenched and r²SCAN relaxed. They are from PBE0 with 1/ε∞ of exact exchange, in one snapshot of PET-MAD's zero-point and 300 K vibrations. The sheet is cut from the 2H crystal, as r²SCAN+rVV10 relaxes that. Its edges are the free sheet's in HSE06, each moved as spin–orbit coupling moves r²SCAN's. The code is our DFT code, but for the crystal, the spin–orbit shifts and the glass's ε∞, which are VASP's.", "check_against_measurements": {"summary": "This method failed its check, against 20 barriers for holes by photoemission on MoS₂ and WS₂ of one or more layers. A change of insulator was 1.31 eV off (root mean square), where 0.5 was allowed and predicting no change gives 1.28. The values were 1.0 eV off, and the worst, one each of TiO₂ and ZnO, 2.5 eV. Three changes of channel on silica were 0.95 eV off, against 0.57. Six conduction edges by internal photoemission were from 0.4 eV too low to 1.4 eV too high. These figures are from before hydrogen was tethered to the anions in the melt. The channel's gap, which the barrier for electrons subtracts, is unchecked, as are the density, the permittivity and the bonds.", "properties": {}}, "known_limit": "Where our DFT code holds a lanthanide's 4f shell in the core, it uses pslibrary's PAW files with an added f projector. That projector was set by agreement with VASP, so a repeat in VASP isn't wholly independent.", "caveats": ["The barriers rest on the dipoles of the film's faces, which the potential and the assumed amount of hydrogen set, and the standard errors leave that out. The potential feels no long-range field, and nothing keeps a film unpolarised. So a stack's barriers are for the film's middle, between faces whose own can differ by 2 eV. An insulator that is grown on a sheet may meet it quite differently, and its screening of the sheet's gap isn't included.", "A stack has a gap if r²SCAN gives it over 0.3 eV at its one k-point. The others are averaged in, and the mean is unsound if they are the majority.", "The learned potential treated Nd as La. DFT has Nd with its 4f shell in the core, so the edges leave out any 4f levels.", "By our own rule, a cell is partly crystallised if its cations' strongest Bragg peak is over half a perfect crystal's. Glassy ones have 0.15 to 0.4 of it, and some lie between.", "The hybrid's gaps of these glasses can miss those of real films by about 2 eV either way. Silica's is 9.9 eV against a measured 8.9 (Afanas'ev and Stesmans, 2000).", "The quick quench leaves defects in some films, such as molecules of water, or silicon with under four anions."], "this_stack": {"electron_barrier_ev": 1.872, "hole_barrier_ev": 1.566, "r2scan_gap_at_one_k_point_ev": 2.212}, "mean_of_all_stacks": {"electron_barrier_ev": 1.732, "hole_barrier_ev": 1.704, "percent_with_a_gap": 100.0}, "partly_crystallised": false, "strongest_bragg_peak_of_the_cations": 0.253, "closest_pair_across_without_hydrogen": {"atoms": "Se–O", "angstrom": 2.89}, "hydrogens_on_no_anion": 0, "oxygens_with_two_or_more_hydrogens": 0, "quench_ps": 14.1, "structure_from_learned_potential": {"lattice_angstrom": [[11.424, 0.0, 0.0], [-5.712, 9.894, 0.0], [0.0, 0.0, 24.31]], "sites_fractional": [["W", 0.1475, 0.6588, 0.0713], ["Se", 0.8135, 0.3222, 0.0047], ["Se", 0.8146, 0.3238, 0.1413], ["W", 0.3146, 0.99, 0.0726], ["Se", 0.9803, 0.6571, 0.0035], ["Se", 0.9821, 0.6573, 0.141], ["W", 0.1483, 0.1549, 0.0727], ["Se", 0.8131, 0.8211, 0.0053], ["Se", 0.8149, 0.8229, 0.1419], ["W", 0.3131, 0.4885, 0.0737], ["Se", 0.9806, 0.1559, 0.0054], ["Se", 0.9807, 0.1566, 0.1397], ["W", 0.4818, 0.8236, 0.0737], ["Se", 0.1484, 0.4894, 0.0045], ["Se", 0.1471, 0.4943, 0.1394], ["W", 0.4818, 0.3216, 0.0729], ["Se", 0.1471, 0.9888, 0.0037], ["Se", 0.1478, 0.9891, 0.1412], ["W", 0.6475, 0.6559, 0.0739], ["Se", 0.3144, 0.3223, 0.005], ["Se", 0.3151, 0.3213, 0.1406], ["W", 0.8124, 0.9876, 0.0733], ["Se", 0.4791, 0.654, 0.0063], ["Se", 0.4794, 0.6551, 0.1422], ["W", 0.6472, 0.1551, 0.0735], ["Se", 0.3172, 0.8246, 0.004], ["Se", 0.3134, 0.8228, 0.1408], ["W", 0.8154, 0.4909, 0.0728], ["Se", 0.4816, 0.1553, 0.0048], ["Se", 0.4806, 0.1553, 0.1416], ["W", 0.981, 0.8229, 0.0729], ["Se", 0.6478, 0.4903, 0.005], ["Se", 0.6481, 0.489, 0.1415], ["W", 0.9809, 0.3245, 0.0728], ["Se", 0.6472, 0.989, 0.0049], ["Se", 0.6478, 0.989, 0.1426], ["O", 0.1363, 0.6251, 0.5386], ["O", 0.2352, 0.9581, 0.8711], ["O", 0.7718, 0.699, 0.8532], ["O", 0.4736, 0.0907, 0.3785], ["O", 0.2289, 0.4306, 0.4675], ["O", 0.0856, 0.6521, 0.6794], ["O", 0.3963, 0.8109, 0.6236], ["Nd", 0.5802, 0.4779, 0.8578], ["Nd", 0.2893, 0.7039, 0.7135], ["O", 0.3453, 0.4327, 0.8711], ["Ti", 0.8516, 0.2277, 0.7027], ["O", 0.465, 0.462, 0.6074], ["O", 0.957, 0.0653, 0.565], ["O", 0.031, 0.8414, 0.5457], ["Ti", 0.8961, 0.7802, 0.5957], ["O", 0.1944, 0.2697, 0.6072], ["Nd", 0.3682, 0.6734, 0.8727], ["Nd", 0.4099, 0.4038, 0.5087], ["O", 0.3903, 0.2792, 0.4154], ["O", 0.862, 0.9686, 0.8844], ["O", 0.1536, 0.3684, 0.2366], ["Ti", 0.7526, 0.4352, 0.4922], ["O", 0.5506, 0.0832, 0.4854], ["O", 0.953, 0.2569, 0.631], ["Ti", 0.074, 0.326, 0.4238], ["O", 0.8629, 0.3589, 0.3518], ["O", 0.3433, 0.8718, 0.5288], ["O", 0.7237, 0.7349, 0.3686], ["O", 0.0606, 0.5413, 0.291], ["Nd", 0.7035, 0.1697, 0.397], ["Ti", 0.0591, 0.5583, 0.8415], ["Nd", 0.2039, 0.2903, 0.782], ["O", 0.3338, 0.0736, 0.6687], ["Nd", 0.6281, 0.8702, 0.6365], ["Nd", 0.1072, 0.0499, 0.4964], ["Nd", 0.8019, 0.1499, 0.5432], ["O", 0.5273, 0.1342, 0.8065], ["O", 0.3878, 0.4097, 0.3134], ["O", 0.6479, 0.4753, 0.5381], ["Ti", 0.9061, 0.7663, 0.3701], ["O", 0.9499, 0.2382, 0.7665], ["Ti", 0.6361, 0.4731, 0.6145], ["Nd", 0.2182, 0.1967, 0.3404], ["O", 0.2435, 0.9997, 0.4322], ["O", 0.9597, 0.9081, 0.6491], ["O", 0.6829, 0.1512, 0.7322], ["Ti", 0.3033, 0.439, 0.641], ["Ti", 0.9071, 0.9345, 0.7247], ["O", 0.6224, 0.3154, 0.896], ["Ti", 0.3109, 0.7064, 0.5617], ["O", 0.8217, 0.3632, 0.541], ["O", 0.7276, 0.9467, 0.7913], ["Ti", 0.4957, 0.902, 0.4792], ["O", 0.0373, 0.2461, 0.868], ["O", 0.5222, 0.8891, 0.7226], ["O", 0.7389, 0.7625, 0.5733], ["Nd", 0.1068, 0.7529, 0.4712], ["Ti", 0.5935, 0.9959, 0.7795], ["O", 0.5674, 0.5568, 0.4526], ["O", 0.437, 0.8848, 0.8265], ["O", 0.831, 0.5821, 0.3424], ["O", 0.0228, 0.8616, 0.745], ["O", 0.6254, 0.9108, 0.5285], ["O", 0.542, 0.6666, 0.8043], ["O", 0.6165, 0.9153, 0.4203], ["Ti", 0.0246, 0.1355, 0.6327], ["O", 0.4701, 0.6293, 0.6855], ["Nd", 0.9949, 0.4896, 0.6103], ["O", 0.8501, 0.042, 0.6842], ["O", 0.6469, 0.511, 0.6942], ["Ti", 0.3465, 0.9878, 0.8164], ["O", 0.5875, 0.3035, 0.628], ["Nd", 0.6174, 0.8525, 0.3293], ["O", 0.2844, 0.0606, 0.2849], ["Nd", 0.0133, 0.8623, 0.8478], ["O", 0.1566, 0.6392, 0.8988], ["O", 0.0696, 0.7393, 0.374], ["Ti", 0.8826, 0.1135, 0.8247], ["O", 0.7519, 0.7634, 0.7271], ["Nd", 0.2768, 0.5418, 0.3012], ["O", 0.0983, 0.3245, 0.3477], ["O", 0.2945, 0.1271, 0.7765], ["Ti", 0.4175, 0.1451, 0.4425], ["O", 0.6371, 0.3272, 0.4384], ["O", 0.0073, 0.098, 0.2726], ["O", 0.7041, 0.4065, 0.795], ["Nd", 0.702, 0.7729, 0.4726], ["O", 0.0997, 0.1782, 0.4276], ["Ti", 0.9766, 0.5438, 0.3519], ["O", 0.8847, 0.5745, 0.4586], ["Ti", 0.6978, 0.2774, 0.8425], ["O", 0.2455, 0.545, 0.6112], ["O", 0.7416, 0.0782, 0.3162], ["O", 0.8427, 0.6038, 0.62], ["O", 0.9345, 0.8454, 0.4405], ["Nd", 0.5809, 0.4788, 0.3687], ["Nd", 0.2972, 0.894, 0.3417], ["Nd", 0.9314, 0.2662, 0.2787], ["O", 0.5948, 0.7882, 0.9003], ["O", 0.7387, 0.132, 0.8478], ["O", 0.1244, 0.5372, 0.4042], ["Nd", 0.8904, 0.614, 0.7246], ["O", 0.2607, 0.8917, 0.755], ["O", 0.4047, 0.7868, 0.2992], ["O", 0.6508, 0.078, 0.6142], ["O", 0.4637, 0.422, 0.7685], ["Ti", 0.2017, 0.0126, 0.7192], ["O", 0.2296, 0.4133, 0.7076], ["O", 0.1113, 0.1149, 0.7019], ["O", 0.9786, 0.0263, 0.7948], ["O", 0.1968, 0.5644, 0.8006], ["Ti", 0.6928, 0.8039, 0.8436], ["Nd", 0.5365, 0.2703, 0.7242], ["Nd", 0.4496, 0.0659, 0.5888], ["O", 0.3345, 0.7932, 0.4286], ["O", 0.8665, 0.3904, 0.6946], ["O", 0.8995, 0.3918, 0.8633], ["O", 0.4099, 0.6181, 0.384], ["Ti", 0.3015, 0.6122, 0.4357], ["O", 0.3633, 0.1708, 0.5174], ["O", 0.9927, 0.6581, 0.8143], ["O", 0.9925, 0.903, 0.3224], ["Ti", 0.5669, 0.5999, 0.7335], ["O", 0.409, 0.6818, 0.5055], ["O", 0.9066, 0.2447, 0.4541], ["H", 0.0206, 0.0813, 0.2349], ["H", 0.196, 0.3202, 0.2225], ["H", 0.9818, 0.9721, 0.2996], ["H", 0.2366, 0.0295, 0.2505], ["H", 0.9309, 0.3327, 0.8779], ["H", 0.821, 0.9673, 0.9193], ["H", 0.2994, 0.3858, 0.9044], ["H", 0.0437, 0.2128, 0.9037]]}, "structure_after_r2scan": {"lattice_angstrom": [[11.424, 0.0, 0.0], [-5.712, 9.894, 0.0], [0.0, 0.0, 24.31]], "sites_fractional": [["W", 0.0885, 0.6355, 0.0704], ["Se", 0.7566, 0.3011, 0.0028], ["Se", 0.7547, 0.3025, 0.1401], ["W", 0.2563, 0.9692, 0.0711], ["Se", 0.9223, 0.6359, 0.0016], ["Se", 0.922, 0.6339, 0.1399], ["W", 0.0878, 0.1333, 0.0718], ["Se", 0.7561, 0.8019, 0.0035], ["Se", 0.7541, 0.8004, 0.1405], ["W", 0.2527, 0.4671, 0.0716], ["Se", 0.9214, 0.1356, 0.0037], ["Se", 0.9216, 0.1354, 0.1407], ["W", 0.4216, 0.8024, 0.0713], ["Se", 0.087, 0.4673, 0.0022], ["Se", 0.0887, 0.4713, 0.14], ["W", 0.423, 0.3007, 0.0701], ["Se", 0.0881, 0.9675, 0.0027], ["Se", 0.089, 0.9672, 0.1404], ["W", 0.5878, 0.635, 0.0711], ["Se", 0.2532, 0.3, 0.0028], ["Se", 0.257, 0.3005, 0.1388], ["W", 0.7541, 0.9678, 0.072], ["Se", 0.4187, 0.6335, 0.0031], ["Se", 0.4204, 0.6342, 0.14], ["W", 0.5885, 0.1346, 0.0712], ["Se", 0.2559, 0.8032, 0.002], ["Se", 0.2546, 0.8016, 0.1399], ["W", 0.7558, 0.4689, 0.0705], ["Se", 0.4228, 0.1339, 0.0015], ["Se", 0.4225, 0.1358, 0.1399], ["W", 0.9219, 0.8009, 0.0718], ["Se", 0.589, 0.4701, 0.0018], ["Se", 0.5883, 0.4678, 0.1391], ["W", 0.9225, 0.3031, 0.0721], ["Se", 0.589, 0.9685, 0.0024], ["Se", 0.5874, 0.968, 0.1405], ["O", 0.156, 0.6311, 0.5366], ["O", 0.2321, 0.9606, 0.8698], ["O", 0.7828, 0.7005, 0.8554], ["O", 0.4954, 0.0862, 0.3843], ["O", 0.2475, 0.4462, 0.4753], ["O", 0.096, 0.6608, 0.6747], ["O", 0.4217, 0.837, 0.625], ["Nd", 0.5948, 0.4857, 0.8543], ["Nd", 0.305, 0.7283, 0.7099], ["O", 0.3578, 0.433, 0.8677], ["Ti", 0.8209, 0.2162, 0.6873], ["O", 0.4962, 0.4937, 0.6017], ["O", 0.0019, 0.0903, 0.5686], ["O", 0.0584, 0.8469, 0.5455], ["Ti", 0.9079, 0.7646, 0.5888], ["O", 0.2399, 0.3127, 0.5888], ["Nd", 0.3817, 0.6657, 0.8639], ["Nd", 0.4162, 0.3921, 0.5104], ["O", 0.4209, 0.2843, 0.4194], ["O", 0.8861, 0.9698, 0.8797], ["O", 0.1756, 0.3996, 0.2398], ["Ti", 0.7722, 0.4335, 0.4942], ["O", 0.573, 0.0967, 0.49], ["O", 0.9776, 0.2747, 0.6275], ["Ti", 0.0975, 0.3293, 0.4311], ["O", 0.8915, 0.3643, 0.3612], ["O", 0.3572, 0.8873, 0.5311], ["O", 0.7315, 0.7365, 0.3745], ["O", 0.0741, 0.5433, 0.2956], ["Nd", 0.7268, 0.1738, 0.4024], ["Ti", 0.076, 0.56, 0.8309], ["Nd", 0.2209, 0.2992, 0.7793], ["O", 0.3391, 0.055, 0.663], ["Nd", 0.6412, 0.869, 0.6388], ["Nd", 0.1314, 0.0516, 0.5014], ["Nd", 0.8347, 0.1537, 0.5478], ["O", 0.5266, 0.1395, 0.8121], ["O", 0.4109, 0.4246, 0.3207], ["O", 0.639, 0.4289, 0.5392], ["Ti", 0.918, 0.7739, 0.3732], ["O", 0.9428, 0.2323, 0.7544], ["Ti", 0.6445, 0.4651, 0.6136], ["Nd", 0.2508, 0.2163, 0.3476], ["O", 0.2597, 0.0025, 0.4339], ["O", 0.9494, 0.8456, 0.653], ["O", 0.6753, 0.158, 0.735], ["Ti", 0.3371, 0.4701, 0.6371], ["Ti", 0.9205, 0.9391, 0.7155], ["O", 0.6385, 0.3296, 0.8967], ["Ti", 0.3267, 0.7254, 0.5641], ["O", 0.8478, 0.3595, 0.5394], ["O", 0.7335, 0.9486, 0.7946], ["Ti", 0.5163, 0.9141, 0.4842], ["O", 0.0557, 0.2539, 0.8563], ["O", 0.5403, 0.8924, 0.7241], ["O", 0.7595, 0.769, 0.5683], ["Nd", 0.1271, 0.762, 0.472], ["Ti", 0.6028, 0.0026, 0.7818], ["O", 0.5862, 0.5615, 0.4622], ["O", 0.4458, 0.8849, 0.8294], ["O", 0.8443, 0.5862, 0.3504], ["O", 0.0443, 0.8695, 0.744], ["O", 0.6462, 0.93, 0.5378], ["O", 0.5583, 0.6699, 0.8051], ["O", 0.637, 0.9235, 0.4274], ["Ti", 0.0868, 0.196, 0.6287], ["O", 0.473, 0.6312, 0.6866], ["Nd", 0.0119, 0.4956, 0.6084], ["O", 0.8502, 0.0268, 0.6774], ["O", 0.6594, 0.5181, 0.6926], ["Ti", 0.357, 0.9853, 0.821], ["O", 0.5734, 0.2936, 0.6339], ["Nd", 0.6332, 0.8595, 0.3374], ["O", 0.2822, 0.0543, 0.2968], ["Nd", 0.0167, 0.8625, 0.8381], ["O", 0.1747, 0.6338, 0.8892], ["O", 0.0855, 0.7485, 0.3766], ["Ti", 0.8947, 0.1242, 0.8126], ["O", 0.7595, 0.7678, 0.7282], ["Nd", 0.2922, 0.5515, 0.3122], ["O", 0.1252, 0.3324, 0.355], ["O", 0.3052, 0.1461, 0.7674], ["Ti", 0.4345, 0.1415, 0.4462], ["O", 0.6754, 0.3407, 0.4344], ["O", 0.0563, 0.1289, 0.2784], ["O", 0.708, 0.4113, 0.794], ["Nd", 0.7138, 0.7799, 0.4743], ["O", 0.1468, 0.2002, 0.4362], ["Ti", 0.9942, 0.5504, 0.3568], ["O", 0.9019, 0.5909, 0.4701], ["Ti", 0.7072, 0.2856, 0.8419], ["O", 0.2618, 0.5715, 0.6189], ["O", 0.7672, 0.084, 0.3231], ["O", 0.8469, 0.5838, 0.6105], ["O", 0.9495, 0.8592, 0.4424], ["Nd", 0.6032, 0.4904, 0.3778], ["Nd", 0.3152, 0.8974, 0.3481], ["Nd", 0.962, 0.2787, 0.2892], ["O", 0.5985, 0.7839, 0.9022], ["O", 0.7496, 0.1417, 0.8427], ["O", 0.1489, 0.5509, 0.406], ["Nd", 0.9066, 0.6372, 0.7144], ["O", 0.2842, 0.9051, 0.7551], ["O", 0.4201, 0.7902, 0.3064], ["O", 0.6952, 0.1092, 0.6272], ["O", 0.4724, 0.4306, 0.7673], ["Ti", 0.2167, 0.0142, 0.7158], ["O", 0.2315, 0.3687, 0.6916], ["O", 0.113, 0.0964, 0.685], ["O", 0.9918, 0.0353, 0.7848], ["O", 0.2185, 0.5667, 0.789], ["Ti", 0.7066, 0.8107, 0.8476], ["Nd", 0.5411, 0.2771, 0.7286], ["Nd", 0.4766, 0.075, 0.5919], ["O", 0.354, 0.8055, 0.4335], ["O", 0.8527, 0.3842, 0.6828], ["O", 0.9142, 0.4, 0.8571], ["O", 0.4331, 0.63, 0.3923], ["Ti", 0.3205, 0.6235, 0.4421], ["O", 0.3727, 0.164, 0.521], ["O", 0.0089, 0.6598, 0.8045], ["O", 0.9773, 0.894, 0.3189], ["Ti", 0.5811, 0.6072, 0.7335], ["O", 0.4327, 0.7049, 0.5113], ["O", 0.9257, 0.2287, 0.4582], ["H", 0.0673, 0.11, 0.2407], ["H", 0.2126, 0.3407, 0.235], ["H", 0.996, 0.9832, 0.3028], ["H", 0.2152, 0.0136, 0.2682], ["H", 0.9441, 0.3409, 0.8729], ["H", 0.8647, 0.9748, 0.9178], ["H", 0.3081, 0.3856, 0.9004], ["H", 0.0641, 0.2086, 0.8883]]}, "definitions": "The barrier for holes is the channel's valence edge less the insulator's, and that for electrons is the insulator's conduction edge less the channel's. By our own rule, the glass's valence edge passes over one filled level for every 20 anions, which in oxides usually puts it 0.2 to 0.7 eV under the highest, and with nitrogen can put it further. Its conduction edge passes over up to as many empty levels that are spread over fewer than ten atoms.", "run_times": ["r²SCAN and HSE06 on the channel in our DFT code, 2 runs (3 to 12 atoms): 24 to 45 s each on 16 vCPUs (AMD EPYC, Intel Xeon).", "melt, quench and vibrations of the glass with PET-MAD, 6 runs (99 atoms): 1,005 to 1,833 s each on 4 vCPUs (AMD EPYC, Intel Xeon).", "r²SCAN relaxation of the glass in our DFT code, 6 runs (99 atoms): 163 to 929 s each on 16 vCPUs (AMD EPYC, Intel Xeon).", "levels of the glass in our DFT code, once with HSE06 and twice with dielectric-dependent PBE0, 6 runs (99 atoms): 254 to 757 s each on 16 vCPUs (AMD EPYC, Intel Xeon).", "melt and quench of the film with PET-MAD, 16 runs (133 atoms): 672 to 4,160 s each on 4 vCPUs (AMD EPYC, Intel Xeon).", "relaxation of the sheet on the film with PET-MAD and D3, 16 runs (169 atoms): 341 to 634 s each on 4 vCPUs (AMD EPYC, Intel Xeon).", "r²SCAN+rVV10 relaxation of the stack in our DFT code, 16 runs (169 atoms): 128 to 305 s each on 16 vCPUs (AMD EPYC, Intel Xeon)."]}